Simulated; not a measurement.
{"title": "Next cycle's ligand exchange, on α-cristobalite SiO₂(101) with 4.9 single silanols per nm²: first TaCl₅ binds at O–H and loses Cl as HCl; then H₂O replaces the grafted group's Cl with OH, releasing HCl (four times); and in this step ZrCl₄ binds at the grafted group's O–H and loses Cl as HCl", "sort": "next cycle's ligand exchange", "process": "Steps of this sort occur in a precursor's half-cycle of atomic layer deposition. These molecules and this surface are one of many combinations that were calculated for comparison, and need not be a working process.", "equation": "Ta–O–H* + ZrCl₄ → Ta–O–ZrCl₃* + HCl", "notation": "A star marks what is bound to the surface. The atoms before a grafted atom count the surface's hydrogens that its ligands have taken, and it may be bonded to more.", "surface": "α-cristobalite SiO₂(101) with 4.9 single silanols per nm², carrying the product of O–H* + TaCl₅ → O–TaCl₄* + HCl, and then of O–TaCl₄* + H₂O → O–TaCl₃(OH)* + HCl, and then of O–TaCl₃(OH)* + H₂O → O–TaCl₂(OH)₂* + HCl, and then of O–TaCl₂(OH)₂* + H₂O → O–TaCl(OH)₃* + HCl, and then of O–TaCl(OH)₃* + H₂O → O–Ta(OH)₄* + HCl. Its Ta atom is bonded to one O and one OH of the face's own", "molecules": ["TaCl₅, tantalum pentachloride", "H₂O, water", "ZrCl₄, zirconium tetrachloride", "HCl, hydrogen chloride"], "series": [{"series": "on α-cristobalite SiO₂(101) with 4.9 single silanols per nm²: first TaCl₅ binds at O–H and loses Cl as HCl; then H₂O replaces the grafted group's Cl with OH, releasing HCl (four times); and in this step MCl₄ binds at the grafted group's O–H and loses Cl as HCl", "what_changes": "the central atom M", "here": "Zr"}, {"series": "on α-cristobalite SiO₂(101) with 4.9 single silanols per nm²: first TaCl₅ binds at O–H and loses Cl as HCl; then H₂O replaces the grafted group's Cl with OH, releasing HCl (four times); and in this step ZrL₄ binds at the grafted group's O–H and loses L as HL", "what_changes": "the ligand L", "here": "Cl"}, {"series": "on α-cristobalite SiO₂(101) with 4.9 single silanols per nm², at a grafted M–OH: ZrCl₄ binds at O–H and loses Cl as HCl", "what_changes": "the hydroxide or amide that is grafted beneath", "here": "Ta(OH)₄"}], "method": {"slab": "The slab was cut from the bulk crystal, with two sheets of tetrahedra. Its lowest layers are held at the bulk's places, and their cut bonds are capped with H. Its top was annealed with the learned potential PET-MAD-S 1.6, and r²SCAN+rVV10 then chose among several forms. The cell has r²SCAN+rVV10's own lattice constants. For this record DFT relaxed all but the 40 held atoms of the slab's 120 (TaSi₃₂H₁₉O₆₈), in a periodic cell of 12.86 by 12.86 Å at 99° (1.63 nm²) that is 27.5 Å high. Any DFT that went into making the slab beforehand, as for its lattice constants, was done in our DFT code, another plane-wave PAW code.", "dft": "Plane-wave PAW DFT in VASP 6.6.1, with a cutoff of 500 eV, the Γ point alone, Gaussian smearing of 0.01 eV and a dipole correction. Each gas is one molecule in a box, at the same cutoff. The PAW datasets are VASP's Cl_h, H_GW, O_GW_new, Si, Ta_sv_GW and Zr_sv_GW, whose projectors are applied in real space on slabs. Structures were converged on r²SCAN+rVV10's own forces, to 0.03 eV/Å unless a doubt says otherwise, by our optimiser, in which a learned potential only chooses the next point. Each energy is then a single point from a fresh start, with its total moment held at a whole number. Where a closed shell on a slab had orbitals that polarise easily, or a narrow gap, a start with opposed moments was tried too, and a triplet if that won, if the gap was narrow or, in r²SCAN+rVV10, if one atom had filled and empty levels close together. A molecule with a small gap was tried at other total moments. Other methods began from r²SCAN+rVV10's moments, and on a slab kept an open shell's total. The lowest state is given, and that search can miss a lower one. The values in HSE06-D3(BJ), rev-vdW-DF2 and RPBE are such single points on r²SCAN+rVV10's structures, and not those methods' own minima or saddles. RPBE has no dispersion term, so can put a state that dispersion binds, as it does a large adsorbed molecule, far too high. Short launches in RPBE start each run, seed its spins, and print the charges of r²SCAN+rVV10's orbitals, which they then hold still. Their energies and forces, of which VASP can warn, aren't used.", "search": "Paths were searched with the potential PET-MAD (PET-MAD-S 1.6, learned from r²SCAN without spin), with D3(BJ) added. From 8 choices of reacting atoms it relaxed 200 poses with the bonds half made, tried to climb from 32 of them to saddles, and drove the bonds from 20 other starts, and found 43 paths, repeats included. The choices were of these sorts: at an OH bonded to one Ta, with that group's own hydrogen; at an OH bonded to one Ta, with the proton of a neighbour, an OH bonded to one Ta. A second learned potential made 172 further searches for saddles and relaxed 200 poses of the adsorbed gas. 9 of the lowest paths were then tried in DFT. The record gives one that runs downhill from the gas if there is one, and otherwise the lowest, preferring those without side reactions. Each saddle has a negative curvature in DFT, and was followed down on both sides. A lower path, or another reaction altogether, may exist. Any barrier between the gas and the path's start wasn't searched for in DFT.", "zero_point_terms": "They are harmonic, from the vibrations of 10 atoms at and around the reacting bonds, with all the others held. Each is for r²SCAN+rVV10's own states, and needn't suit a method whose value is between others. DFT's are from central differences of 0.03 Å, which soften the turning of an X–H, so that a free H₂'s or HF's reads up to about 200i cm⁻¹. "}, "known_errors": ["This sort of step missed our check against measurements. Against 4 measured apparent activation energies, of silanes with silica's OH and of water with Al–CH₃, with zero-point terms added, r²SCAN+rVV10 was off by 0.27 eV on average (31% of their mean size), and too low in 2. On the same structures the error was 0.26 eV (30%) in HSE06-D3(BJ), 0.28 eV (33%) in rev-vdW-DF2, 0.48 eV (56%) in RPBE. Of 5 differences over 0.3 eV between those cases, r²SCAN+rVV10 had the right sign in 3, and was off by 0.45 eV (55%) on average. One reference was measured in supercritical CO₂, and one is our slope through two measured rates. No barrier of a metal precursor, or on a nitride, was checked. As a rough test of energies, one molecule's ligand exchanges in r²SCAN+rVV10 released this share of a whole cycle's measured heat, which includes the film's condensation: 72% for Al₂O₃. These checks, and any counts of repeated searches, are from calculations in our DFT code, another code. On our DFT code's structures for 81 cases, VASP's barriers and energies differed from that code's by a mean 0.016 eV in r²SCAN+rVV10 (1.4% of their mean size), by 0.009 eV or less in HSE06-D3(BJ) and RPBE (under 1%), and by 0.031 eV in rev-vdW-DF2 (3%). In the 38 quickest of 64 cases that were repeated whole, r²SCAN+rVV10's values differed by a median 0.013 eV (1%). But three of those searches ended with another path or site, and had values up to fourfold, or 1.5 eV, apart.", "In 97 random steps of this kind, searched with one potential, a second search with twice the tries found a path more than 0.1 eV lower, or one with no barrier, in 16, where barriers averaged 0.9 eV. Three slower ones hadn't ended, and neither search can find a mechanism that wasn't among its routes.", "In our DFT code, a finer k-mesh moved barriers and reaction energies by under 0.01 eV on average (under 1%), and by 0.17 eV at most.", "Energies are electronic ones, extrapolated to no smearing, with no zero-point, thermal or entropy terms and no spin–orbit coupling. They hold for this slab and coverage, and the slab's size wasn't varied for this case."], "reacting_bonds": {"site_and_mechanism": "at an OH bonded to one Ta, with the proton of a neighbour, an OH bonded to one Ta", "bonds_to_form": ["H120–Cl122", "Zr121–O111"], "bonds_to_break": ["O119–H120"], "pairs_that_the_search_drew_together": ["H113–O119"], "bonds_free_to_break_or_stay": ["Zr121–Cl122", "O111–H113"]}, "outcome": "One saddle was found on the path. The path's largest rise is from the adsorbed complex to the products apart.", "values": [{"quantity": "barrier", "definition": "The energy of the saddle less that of the adsorbed complex. The path itself starts 0.08 eV above the latter, and no barrier between those two was calculated.", "eV": {"r²SCAN+rVV10": 1.16, "HSE06-D3(BJ)": 1.2, "rev-vdW-DF2": 1.05, "RPBE": 0.98}, "agreement": "The slab's 3 methods with dispersion span 0.15 eV, or 13% of r²SCAN+rVV10's value.", "zero_point_term_to_add_eV": {"r²SCAN+rVV10": -0.11}}, {"quantity": "saddle's energy from the gas", "definition": "The energy of the saddle less that of the reactants apart. It's negative where the saddle lies below the gas's level.", "eV": {"r²SCAN+rVV10": -0.91, "HSE06-D3(BJ)": -0.94, "rev-vdW-DF2": -0.73, "RPBE": 0.27}, "agreement": "The slab's 3 methods with dispersion agree on the sign, and span 0.21 eV, or 23% of r²SCAN+rVV10's value. RPBE, without dispersion, has the opposite sign to r²SCAN+rVV10.", "zero_point_term_to_add_eV": {"r²SCAN+rVV10": -0.06}}, {"quantity": "reverse barrier", "definition": "The energy of the saddle less that of the path's end.", "eV": {"r²SCAN+rVV10": 0.45, "HSE06-D3(BJ)": 0.47, "rev-vdW-DF2": 0.46, "RPBE": 0.45}, "agreement": "The slab's 3 methods with dispersion span 0.02 eV, or 4% of r²SCAN+rVV10's value.", "zero_point_term_to_add_eV": {"r²SCAN+rVV10": -0.02}}, {"quantity": "largest rise", "definition": "Each method's own largest rise from one state to a later one, between the reactants and the products, among the states that it calculated. In r²SCAN+rVV10 it's from the adsorbed complex to the products apart.", "eV": {"r²SCAN+rVV10": 1.26, "HSE06-D3(BJ)": 1.22, "rev-vdW-DF2": 1.09, "RPBE": 0.98}, "agreement": "The slab's 3 methods with dispersion span 0.17 eV, or 13% of r²SCAN+rVV10's value.", "zero_point_term_to_add_eV": {"r²SCAN+rVV10": -0.13}}, {"quantity": "adsorption energy", "definition": "The energy of the adsorbed complex less that of the reactants apart. It's negative where the gas binds, before it reacts. Only places near the reacting sites were searched.", "eV": {"r²SCAN+rVV10": -2.07, "HSE06-D3(BJ)": -2.13, "rev-vdW-DF2": -1.79, "RPBE": -0.71}, "agreement": "The slab's 3 methods with dispersion agree on the sign, and span 0.34 eV, or 16% of r²SCAN+rVV10's value. RPBE, without dispersion, has the same sign as r²SCAN+rVV10.", "zero_point_term_to_add_eV": {"r²SCAN+rVV10": 0.05}}, {"quantity": "reaction energy", "definition": "The energy of the products apart less that of the reactants apart. It's negative where the step releases energy. The surface after was relaxed from this path's end, and may not be in its lowest form.", "eV": {"r²SCAN+rVV10": -0.81, "HSE06-D3(BJ)": -0.92, "rev-vdW-DF2": -0.7, "RPBE": -0.14}, "agreement": "The slab's 3 methods with dispersion agree on the sign, and span 0.22 eV, or 27% of r²SCAN+rVV10's value. RPBE, without dispersion, has the same sign as r²SCAN+rVV10.", "zero_point_term_to_add_eV": {"r²SCAN+rVV10": -0.08}}, {"quantity": "reaction energy to the lowest product found", "definition": "The same equation's energy, to the lowest product of a separate search over sites and conformers, which a learned potential proposed and DFT relaxed. No path to that product was calculated. This case's series take this value. Its route or site, before it relaxed: at an OH on Ta, with the proton of a neighbour, an OH bonded to one Si and one Ta, with the protons on and beside the graft free to move. In it O103 is bonded to Si81, Ta110 and Zr121; O111 is bonded to H113, Ta110 and Zr121; H113 is bonded to O111; O114 is bonded to H116 and Ta110; H116 is bonded to O114; O117 is bonded to H118 and Ta110; H118 is bonded to O117; O119 is bonded to H120, Ta110 and Zr121; H120 is bonded to O119; Zr121 is bonded to O119, O111, O103, Cl125, Cl124 and Cl123. It's the lower of the two in r²SCAN+rVV10, but in RPBE the product of the plain reaction energy lies lower.", "eV": {"r²SCAN+rVV10": -1.24, "HSE06-D3(BJ)": -1.33, "rev-vdW-DF2": -1.06, "RPBE": -0.09}, "agreement": "The slab's 3 methods with dispersion agree on the sign, and span 0.27 eV, or 22% of r²SCAN+rVV10's value. RPBE, without dispersion, has the same sign as r²SCAN+rVV10."}, {"quantity": "reaction energy before anything leaves", "definition": "The energy of the path's end less that of the reactants apart.", "eV": {"r²SCAN+rVV10": -1.36, "HSE06-D3(BJ)": -1.41, "rev-vdW-DF2": -1.2, "RPBE": -0.18}, "agreement": "The slab's 3 methods with dispersion agree on the sign, and span 0.21 eV, or 15% of r²SCAN+rVV10's value. RPBE, without dispersion, has the same sign as r²SCAN+rVV10.", "zero_point_term_to_add_eV": {"r²SCAN+rVV10": -0.04}}, {"quantity": "desorption energy of what leaves", "definition": "The energy of the products apart less that of the path's end. It includes the surface's relaxation afterwards, and no barrier to it was searched for.", "eV": {"r²SCAN+rVV10": 0.55, "HSE06-D3(BJ)": 0.49, "rev-vdW-DF2": 0.5, "RPBE": 0.04}, "agreement": "The slab's 3 methods with dispersion agree on the sign, and span 0.06 eV, or 11% of r²SCAN+rVV10's value. RPBE, without dispersion, has the same sign as r²SCAN+rVV10.", "zero_point_term_to_add_eV": {"r²SCAN+rVV10": -0.04}}], "rate_constants": {"about": "log₁₀ of rates in s⁻¹ over one saddle at one site, by harmonic transition-state theory. Each takes its method's energies, and r²SCAN+rVV10's quantum vibrations of the atoms that the zero-point terms cover, with those under 50 cm⁻¹ raised to that. The spread is that of the methods with dispersion. It isn't the whole error, since tunnelling, other paths, anharmonic motion and the other atoms' entropy are left out. None is given where a barrier is too low for the theory, or from a molecule that the method binds by under 3kT. They haven't been checked against measurements, and aren't rates of growth or etching.", "tables": [{"of": "From the adsorbed complex over the saddle. The molecule can desorb instead, so this doesn't rank gases by how readily they react. The products lie above this saddle, so the whole step can be far slower.", "rates": [{"celsius": 100, "log10_per_second": {"r²SCAN+rVV10": -1.6, "HSE06-D3(BJ)": -2.2, "rev-vdW-DF2": -0.2, "RPBE": 0.7}, "spread_in_decades": 2.0}, {"celsius": 200, "log10_per_second": {"r²SCAN+rVV10": 1.4, "HSE06-D3(BJ)": 0.9, "rev-vdW-DF2": 2.5, "RPBE": 3.2}, "spread_in_decades": 1.6}, {"celsius": 300, "log10_per_second": {"r²SCAN+rVV10": 3.3, "HSE06-D3(BJ)": 3.0, "rev-vdW-DF2": 4.3, "RPBE": 4.9}, "spread_in_decades": 1.3}, {"celsius": 400, "log10_per_second": {"r²SCAN+rVV10": 4.7, "HSE06-D3(BJ)": 4.4, "rev-vdW-DF2": 5.5, "RPBE": 6.0}, "spread_in_decades": 1.1}]}, {"of": "Backwards from the path's end over the saddle. The molecule can desorb instead, so this doesn't rank gases by how readily they react.", "rates": [{"celsius": 100, "log10_per_second": {"r²SCAN+rVV10": 6.5, "HSE06-D3(BJ)": 6.2, "rev-vdW-DF2": 6.3, "RPBE": null}, "spread_in_decades": 0.3}, {"celsius": 200, "log10_per_second": {"r²SCAN+rVV10": 7.8, "HSE06-D3(BJ)": 7.5, "rev-vdW-DF2": 7.6, "RPBE": null}, "spread_in_decades": 0.3}, {"celsius": 300, "log10_per_second": {"r²SCAN+rVV10": 8.6, "HSE06-D3(BJ)": 8.4, "rev-vdW-DF2": 8.5, "RPBE": null}, "spread_in_decades": 0.2}, {"celsius": 400, "log10_per_second": {"r²SCAN+rVV10": 9.2, "HSE06-D3(BJ)": 9.0, "rev-vdW-DF2": 9.1, "RPBE": null}, "spread_in_decades": 0.2}]}]}, "notes": ["In the search for the lowest product the protons around the graft could move. So its bridging O usually keeps an H, with a neighbouring group having lost one instead, and the graft can gain a further bond to the surface. The equation shows neither.", "HSE06-D3(BJ)'s exact exchange is on VASP's coarser grid (PRECFOCK = Fast). "], "states": {"about": "All of these are r²SCAN+rVV10's, unless a key names another method. An atom's number is its place in the cell, and a bonded neighbour is any atom within about 1.3 times the sum of the covalent radii, which at a saddle can be a mere contact. Energies count from the surface before the step, with any arriving gas far away. An imaginary wavenumber is from DFT's curvature along a direction that the optimiser's model gave, so its size is roughly a lower limit. Stiff vibrations are the harmonic ones above 1300 cm⁻¹, of the atoms around the reacting bonds alone. A slab's gap and edges are those of the whole thin slab at its k-points, surface states and underside included, so they aren't the material's own. Where a molecule has no bound empty level, its LUMO is a state of its box. The dipole is the whole cell's, and is positive where its positive end is on top. Bader's charges are from VASP's smooth valence density, in basins that critic2 found, and in tests lay up to 0.23 e from those of our DFT code (about 6% of Si's, and 10% of H's). ", "in_order": [{"state": "the surface before the step", "is": "a minimum", "lengths_Å": {"O119–H120": 0.96, "H113–O119": 2.34, "O111–H113": 0.96}, "stiff_vibrations_per_cm": [3799, 3813], "bonded_neighbours_Å": {"O111": "H113 0.96, Ta110 1.98", "H113": "O111 0.96", "O119": "H120 0.96, Ta110 1.99", "H120": "O119 0.96"}, "bader_charges_e": {"O111": -1.26, "H113": 0.65, "O119": -1.25, "H120": 0.61}, "gap_eV": {"r²SCAN+rVV10": 5.74, "HSE06-D3(BJ)": 6.96}, "band_edges_from_the_vacuum_eV": {"r²SCAN+rVV10": {"highest_filled": -7.53, "lowest_empty": -1.79}, "HSE06-D3(BJ)": {"highest_filled": -8.42, "lowest_empty": -1.46}}, "dipole_e_Å": 0.16}, {"state": "the arriving gas", "is": "a molecule of ZrCl₄", "lengths_Å": {"Zr121–Cl122": 2.32}, "bonded_neighbours_Å": {"Zr121": "Cl124 2.32, Cl123 2.32, Cl122 2.32, Cl125 2.32", "Cl122": "Zr121 2.32"}, "bader_charges_e": {"Zr121": 2.34, "Cl122": -0.58}, "homo_lumo_gap_eV": {"r²SCAN+rVV10": 5.3, "HSE06-D3(BJ)": 6.2}}, {"state": "the adsorbed complex", "is": "a minimum off the path, the lowest that was found with the gas whole, which may lie at another site", "energy_eV": -2.07, "lengths_Å": {"Zr121–Cl122": 2.36, "Zr121–O111": 2.18, "Zr121–O119": 2.21}, "stiff_vibrations_per_cm": [3302, 3802], "bonded_neighbours_Å": {"O111": "H113 0.99, Ta110 2.02, Zr121 2.18", "O119": "H120 0.96, Ta110 2.07, Zr121 2.21", "Zr121": "O111 2.18, O119 2.21, Cl122 2.36, Cl124 2.42, Cl123 2.45, Cl125 2.51", "Cl122": "Zr121 2.36"}, "bader_charges_e": {"O111": -1.32, "O119": -1.32, "Zr121": 2.51, "Cl122": -0.62, "sum over the atoms from the gas": -0.12}, "gap_eV": {"r²SCAN+rVV10": 4.47, "HSE06-D3(BJ)": 5.4}, "dipole_e_Å": -0.79, "other_bonds_since_the_reactants": "O119–Zr121 formed"}, {"state": "the path's start", "is": "a minimum", "energy_eV": -1.99, "lengths_Å": {"H120–Cl122": 3.26, "Zr121–O111": 2.19, "O119–H120": 0.96, "H113–O119": 3.37, "Zr121–Cl122": 2.36, "O111–H113": 0.99}, "other_bonds_since_the_reactants": "O119–Zr121 formed"}, {"state": "the saddle", "is": "a saddle", "energy_eV": -0.91, "lengths_Å": {"H120–Cl122": 1.37, "Zr121–O111": 2.05, "O119–H120": 1.54, "H113–O119": 3.4, "Zr121–Cl122": 2.85, "O111–H113": 0.99}, "angles_deg": {"O119–H120–Cl122": 147, "Zr121–Cl122–H120": 61, "Cl122–Zr121–O111": 139, "H113–O111–Zr121": 128}, "stiff_vibrations_per_cm": [1861, 3204], "bonded_neighbours_Å": {"O111": "H113 0.99, Zr121 2.05, Ta110 2.09", "H113": "O111 0.99", "O119": "Ta110 1.92, Zr121 2.07", "H120": "Cl122 1.37", "Zr121": "O111 2.05, O119 2.07, Cl123 2.41, Cl125 2.45, Cl124 2.45, Cl122 2.85", "Cl122": "H120 1.37, Zr121 2.85"}, "bader_charges_e": {"O111": -1.32, "H113": 0.7, "O119": -1.2, "H120": 0.46, "Zr121": 2.51, "Cl122": -0.48}, "gap_eV": {"r²SCAN+rVV10": 4.6, "HSE06-D3(BJ)": 5.54}, "dipole_e_Å": -0.53, "other_bonds_since_the_reactants": "O119–Zr121 formed"}, {"state": "the path's end", "is": "a minimum", "energy_eV": -1.36, "lengths_Å": {"H120–Cl122": 1.36, "Zr121–O111": 2.1, "O119–H120": 1.55, "H113–O119": 3.41, "Zr121–Cl122": 4.29, "O111–H113": 0.99}, "stiff_vibrations_per_cm": [1858, 3263], "bonded_neighbours_Å": {"O111": "H113 0.99, Ta110 2.07, Zr121 2.10", "H113": "O111 0.99", "O119": "Ta110 1.95, Zr121 2.05", "H120": "Cl122 1.36", "Zr121": "O119 2.05, O111 2.10, Cl123 2.35, Cl125 2.36, Cl124 2.46", "Cl122": "H120 1.36"}, "bader_charges_e": {"O111": -1.32, "H113": 0.68, "O119": -1.2, "H120": 0.45, "Zr121": 2.49, "Cl122": -0.48}, "gap_eV": {"r²SCAN+rVV10": 4.92, "HSE06-D3(BJ)": 5.85}, "dipole_e_Å": -0.51, "other_bonds_since_the_reactants": "O119–Zr121 formed"}, {"state": "the surface after the step", "is": "a minimum", "lengths_Å": {"Zr121–O111": 2.1, "H113–O119": 3.39, "O111–H113": 0.98}, "stiff_vibrations_per_cm": [3334], "bonded_neighbours_Å": {"O111": "H113 0.98, Ta110 2.08, Zr121 2.10", "H113": "O111 0.98", "O119": "Ta110 1.90, Zr121 2.00", "Zr121": "O119 2.00, O111 2.10, Cl123 2.35, Cl125 2.40, Cl124 2.47"}, "bader_charges_e": {"O111": -1.33, "H113": 0.69, "O119": -1.16, "Zr121": 2.49}, "gap_eV": {"r²SCAN+rVV10": 4.98, "HSE06-D3(BJ)": 5.89}, "band_edges_from_the_vacuum_eV": {"r²SCAN+rVV10": {"highest_filled": -7.87, "lowest_empty": -2.89}, "HSE06-D3(BJ)": {"highest_filled": -8.5, "lowest_empty": -2.61}}, "dipole_e_Å": -0.44, "other_bonds_since_the_reactants": "O119–Zr121 formed"}, {"state": "the leaving gas", "is": "a molecule of HCl", "lengths_Å": {"H120–Cl122": 1.28}, "stiff_vibrations_per_cm": [2969], "bonded_neighbours_Å": {"H120": "Cl122 1.28", "Cl122": "H120 1.28"}, "bader_charges_e": {"H120": 0.28, "Cl122": -0.28}, "homo_lumo_gap_eV": {"r²SCAN+rVV10": 7.8, "HSE06-D3(BJ)": 8.31}}]}, "structures": {"about": "Positions in Å of the reacting groups and the atoms that hold them, with the vacuum along +z. The slab is periodic in its plane, so two bonded atoms may be printed a cell apart. The minima and saddles are r²SCAN+rVV10's.", "the path's start": "Ta110 2.71 11.02 15.44; O111 2.64 13.03 15.52; H113 2.10 13.60 14.91; O119 3.96 11.66 16.95; H120 4.34 11.08 17.62; Zr121 3.58 13.80 17.34; Cl122 4.85 13.81 19.33; Cl123 1.52 13.10 18.48; Cl124 2.72 16.00 16.82; Cl125 5.60 14.14 15.91", "the saddle": "Ta110 2.71 10.96 15.50; O111 2.57 13.05 15.49; H113 2.00 13.61 14.91; O119 3.95 11.59 16.83; H120 4.80 11.65 18.12; Zr121 3.65 13.62 17.14; Cl122 5.31 12.43 19.12; Cl123 1.98 13.24 18.84; Cl124 2.87 15.90 16.70; Cl125 5.83 14.10 16.14", "the path's end": "Ta110 2.68 11.00 15.50; O111 2.58 13.06 15.51; H113 2.01 13.63 14.93; O119 3.99 11.59 16.81; H120 5.33 10.81 16.71; Zr121 3.97 13.62 16.98; Cl122 6.47 10.21 16.26; Cl123 3.43 13.65 19.27; Cl124 3.17 15.88 16.44; Cl125 6.25 13.96 16.48"}, "run_times": ["search for the lowest product with the learned potential PET-MAD and D3(BJ), 6 runs (118 to 125 atoms): 311 to 1,188 s each on 16 vCPUs (AMD EPYC, Intel Xeon).", "first guesses at the step's saddles with the learned potential PET-MAD and D3(BJ), 6 runs (118 to 125 atoms): 310 to 656 s each on 16 vCPUs (AMD EPYC, Intel Xeon).", "relaxations with a learned potential, and not DFT, 7 runs (116 to 125 atoms): 23 to 79 s each on one shared H100.", "checks of the proposed structures with the learned potential PET-MAD and D3(BJ), 7 runs (118 to 125 atoms): 32 to 700 s each on 8 vCPUs (AMD EPYC, Intel Xeon).", "r²SCAN+rVV10 relaxation in VASP, with the learned potential PET-MAD choosing the steps (112 atoms): 765 s on 16 vCPUs (AMD EPYC).", "r²SCAN+rVV10 single point in VASP, after a rough start in RPBE, 39 runs (112 to 125 atoms): 269 to 1,475 s each on 32 vCPUs (AMD EPYC, Intel Xeon).", "r²SCAN+rVV10 relaxation of a molecule in VASP, with the learned potential PET-MAD choosing the steps, 4 runs (2 to 6 atoms): 66 to 480 s each on 8 vCPUs (AMD EPYC, Intel Xeon).", "r²SCAN+rVV10 single point of a molecule in VASP, after a rough start in RPBE, 4 runs (2 to 6 atoms): 86 to 684 s each on 8 vCPUs (AMD EPYC, Intel Xeon).", "r²SCAN+rVV10 relaxation in VASP, with the learned potential PET-MAD choosing the steps, 35 runs (116 to 125 atoms): 262 to 3,322 s each on 32 vCPUs (AMD EPYC, Intel Xeon).", "search for the step's paths with the learned potential PET-MAD and D3(BJ) (125 atoms): 3,573 s on 16 vCPUs (AMD EPYC).", "searches for saddles and their ends with a learned potential, and not DFT, 3 runs (125 atoms): 25 to 196 s each on one shared H100.", "turning groups about their bonds, with no energies: 3 s on 4 vCPUs (AMD EPYC).", "r²SCAN+rVV10 search for saddles and their ends in VASP, with the learned potential PET-MAD choosing the steps (125 atoms): 59,774 s on 32 vCPUs (Intel Xeon).", "relaxations with the learned potential PET-MAD and D3(BJ), 2 runs (123 atoms): 34 to 155 s each on 16 vCPUs (AMD EPYC, Intel Xeon).", "rev-vdW-DF2 single point in VASP, after a rough start in RPBE, 6 runs (120 to 125 atoms): 731 to 1,081 s each on 16 vCPUs (AMD EPYC, Intel Xeon).", "RPBE single point in VASP, after a rough start in RPBE, 6 runs (120 to 125 atoms): 431 to 778 s each on 16 vCPUs (AMD EPYC, Intel Xeon).", "HSE06-D3(BJ) single point in VASP, after a rough start in RPBE, 6 runs (120 to 125 atoms): 1,815 to 6,500 s each on 32 vCPUs (AMD EPYC, Intel Xeon).", "rev-vdW-DF2 single point of a molecule in VASP, after a rough start in RPBE, 2 runs (2 to 5 atoms): 35 to 103 s each on 8 vCPUs (AMD EPYC).", "RPBE single point of a molecule in VASP, after a rough start in RPBE, 2 runs (2 to 5 atoms): 17 to 34 s each on 8 vCPUs (AMD EPYC).", "HSE06-D3(BJ) single point of a molecule in VASP, after a rough start in RPBE, 2 runs (2 to 5 atoms): 27 to 48 s each on 8 vCPUs (AMD EPYC).", "r²SCAN+rVV10 force constants by finite differences in VASP, 5 runs (120 to 125 atoms): 4,145 to 8,695 s each on 32 vCPUs (AMD EPYC, Intel Xeon).", "r²SCAN+rVV10 force constants by finite differences in VASP, 2 runs (2 to 5 atoms): 273 to 1,954 s each on 8 vCPUs (AMD EPYC)."]}